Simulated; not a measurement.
{"formula": "Mg4PdAu5", "space_group": "P4/mmm", "property": "relaxed structure and formation energy", "method": {"name": "r²SCAN", "program": "dft", "known_error": "On alloys and other crystals with few anions or none in our tests, it missed measured formation enthalpies by 0.05 eV per atom and volumes by 1.5% on average. Its competing phases and elements may have used any of our builds. Put on one zero, their energies agreed within 0.13 meV per atom in nine of ten, but about one magnetic run in fifty ended in another state."}, "notes": ["A learned potential took the relaxation's first steps, and DFT finished it. No distortion of lower symmetry was looked for, except any that an order of spins or orbitals brings, so the crystal may be unstable against one.", "The values with spin–orbit coupling rest on a further run, with no atom moved. All the others leave it out.", "The hull is built from a list of measured and predicted phases of these elements, in the same method. Most of those were relaxed by a learned potential and then loosely by DFT, which in a few left the potential's cell as it was.", "In our tests the cohesive energies of 22 transition metals missed by 0.4 eV per atom on average, and a compound carries its elements' errors in proportion.", "The states at the Fermi level are averaged over about 0.1 eV.", "A label such as Mg1 counts that element's sites, in the structure's order.", "The formation energy is relative to hcp Mg, fcc Pd (ferromagnetic in r²SCAN, unlike the real metal; the moments lower that metal by about 10 meV per Pd atom) and fcc Au."], "values": {"formation_energy_eV_per_atom": -0.527, "energy_above_hull_meV_per_atom": 54, "cohesive_energy_eV_per_atom": 3.33, "band_gap_eV": 0.0, "states_at_fermi_level_per_eV_per_atom": 0.31, "unenhanced_sommerfeld_coefficient_mJ_per_K2_per_mol_of_atoms": 0.73, "density_g_per_cm3": 11.46, "volume_Å3_per_atom": 17.22, "magnetic_order": "none", "formation_energy_with_spin_orbit_eV_per_atom": -0.532, "band_gap_with_spin_orbit_eV": 0.0, "states_at_fermi_level_with_spin_orbit_per_eV_per_atom": 0.31, "dimensions_of_bonding": 3, "is_polar": false, "nearest_neighbours_Å": {"Mg–Au": 2.76, "Pd–Au": 2.81}, "neighbours": {"Mg1": "8 Au (4 at 2.76 and 4 at 2.86 Å), 1 Pd at 2.94 Å and 1 Mg at 3.19 Å", "Mg2": "8 Au at 2.84 Å and 6 Mg (1 at 3.15, 1 at 3.19 and 4 at 3.34 Å)", "Pd": "8 Au at 2.81 Å and 2 Mg at 2.94 Å", "Au1": "8 Mg at 2.84 Å and 6 Au (2 at 3.15 and 4 at 3.34 Å)", "Au2": "4 Mg at 2.76 Å, 4 Pd at 2.81 Å and 2 Au at 3.03 and 3.04 Å", "Au3": "8 Mg (4 at 2.84 and 4 at 2.86 Å) and 6 Au (1 at 3.04, 1 at 3.15 and 4 at 3.34 Å)"}, "shortest_distances_of_other_pairs_Å": {"Pd–Pd": 3.34}, "lowest_mixture_of_other_formulas": [{"formula": "MgAu", "space_group": "Pm-3m", "share_of_atoms": 0.6, "formation_energy_eV_per_atom": -0.61, "structure_is_from": "the Materials Project"}, {"formula": "MgPdAu2", "space_group": "P4/mmm", "share_of_atoms": 0.4, "formation_energy_eV_per_atom": -0.536, "structure_is_from": "Alexandria"}], "energy_above_that_mixture_meV_per_atom": 54}, "structure": {"cell": {"a": 3.344, "c": 15.4}, "sites": [["Mg", "2g", 0, 0, 0.1906], ["Mg", "2g", 0, 0, 0.3976], ["Pd", "1a", 0, 0, 0], ["Au", "1d", 0.5, 0.5, 0.5], ["Au", "2h", 0.5, 0.5, 0.0982], ["Au", "2h", 0.5, 0.5, 0.2956]], "relaxed_in": "r²SCAN", "before_relaxation": {"source": "a calculated one from the Alexandria database", "space_group": "P4/mmm", "cell": {"a": 3.425, "c": 15.121}, "sites": [["Mg", "2g", 0, 0, 0.1894], ["Mg", "2g", 0, 0, 0.3972], ["Pd", "1a", 0, 0, 0], ["Au", "1d", 0.5, 0.5, 0.5], ["Au", "2h", 0.5, 0.5, 0.0977], ["Au", "2h", 0.5, 0.5, 0.2956]]}}, "notes_on_the_results": {"notes": ["Another structure of this formula, one from Alexandria in space group C2/m, lies 23 meV per atom below the crystal. That structure has a formation energy of −0.550 eV per atom and 17.0 Å³ per atom, and is listed with 10 atoms in its primitive cell. On its own mesh of k-points, that structure's gap is zero in r²SCAN.", "No lower state came from starting with parallel or opposed spins."]}, "run_times": {"relaxation_and_ground_state": ["The learned potential PET-MAD, first guess at the structure, which DFT may not use (10 atoms): 12 s on 4 vCPUs (AMD EPYC).", "r²SCAN single point, 6 runs (10 atoms): from 14 s (50 k-points, spin-polarised) to 22 s (512 k-points) on 4 vCPUs, summing to 1.9 min.", "r²SCAN single point, 4 runs (20 atoms, 128 k-points, spin-polarised, light settings): 19 to 36 s each on 16 vCPUs (Intel Xeon), summing to 1.7 min.", "r²SCAN relaxation (10 atoms, 256 k-points, 6 steps): 13 s on 16 vCPUs (Intel Xeon).", "r²SCAN single point with band energies (10 atoms, 288 k-points, bands at 141 k-points): 7 s on 16 vCPUs (AMD EPYC).", "r²SCAN single point with density of states (10 atoms, 98 k-points, 784-point k-mesh for the density of states): 20 s on 4 vCPUs (Intel Xeon).", "r²SCAN+SOC single point with density of states (10 atoms, 98 k-points, 784-point k-mesh for the density of states): 15 s on 16 vCPUs (AMD EPYC).", "Together these used 46 vCPU-minutes."]}}